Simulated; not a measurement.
{"formula": "Ti3O5", "space_group": "Cmc2_1", "property": "orbital make-up of the electronic states", "method": {"name": "r²SCAN+U (U = 1.4 eV on Ti), with Löwdin's projections of the states", "program": "our DFT code", "known_error": "In our tests on eleven compounds of Cr to Ni, VASP's U, which acts on other orbitals than our DFT code's, gave the d states 1 to 9 points more of the valence edge, in one made the lowest empty state another band's, and moved the d states' centre up by up to 0.4 eV and the anion's p down by up to 0.6 in the five where those were compared, while another choice of orbitals often changes a share by 10 to 60% of itself."}, "notes": ["Our DFT code projects the states on free atoms' orbitals, made orthogonal by Löwdin's method, and our own script averages over energy, so counts and shares are approximate.", "A shell's centre is the mean energy of the middle 80% of its filled states, over all its element's atoms, and its marks are the means around their 10% and 90% points. Its count includes its share of the bonds, so a formally empty shell has one too.", "What a shell has below the lowest energy that is counted, as in the 2s bands of N, O and F, is left out, so its count can be short.", "Energies are from the valence-band top, and states are counted down to −12 eV. A shell may have gaps between its marks, so its centre is a mean and needn't be a level. Weight in a distant band can pull a mark far out, and the centre too.", "The U lowers the filled states of the shell that it acts on and raises the empty ones, so these figures depend on its size.", "The shares of the highest filled and the lowest empty state are means over any states that are degenerate with them. Those within 0.3 eV can differ, since a flatter band nearby can outweigh that state.", "The rest of the states lies in shells that aren't named, such as most elements' outer s, or in no orbital, as between the atoms. Most metals' empty p shells aren't projected on, so their neighbours' counts and shares take in part of that weight.", "The remaining notes are on the crystal's structure and ground state.", "r²SCAN+U can choose the wrong magnetic order, or give one to a crystal that really has none.", "A U can give moments to a compound with one d electron that really has none, as it does the metal SrVO₃, and VO₂, whose ions really pair.", "With a U, an order of the d orbitals can distort a crystal far more than it really does."], "caution": "The crystal's structure or ground state is in some doubt; see the notes after the results.", "structure": {"cell": {"a": 3.784, "b": 9.983, "c": 10.021}, "sites": [["Ti", "4a", 0, 0.1309, 0], ["Ti", "4a", 0, 0.1354, 0.376], ["Ti", "4a", 0, 0.1947, 0.6881], ["O", "4a", 0, 0.0427, 0.5575], ["O", "4a", 0, 0.0556, 0.8215], ["O", "4a", 0, 0.2268, 0.1785], ["O", "4a", 0, 0.3122, 0.8702], ["O", "4a", 0, 0.3171, 0.5057]], "relaxed_in": "r²SCAN+U (U = 1.4 eV on Ti)", "starting_structure": "a calculated one from the Materials Project"}, "values": {"filled_shells": {"Ti 3d": {"electrons_per_atom": 2.0, "centre_eV": -4.47, "lower_mark_eV": -7.0, "upper_mark_eV": -0.2}, "O 2p": {"electrons_per_atom": 5.0, "centre_eV": -5.35, "lower_mark_eV": -7.0, "upper_mark_eV": -3.8}}, "shares_within_0.3_eV_of_the_valence_band_top_percent": {"Ti 3d": 85, "O 2p": 13, "the rest": 2}, "shares_within_0.3_eV_of_the_conduction_band_bottom_percent": {"Ti 3d": 92, "O 2p": 7, "the rest": 1}, "shares_of_the_highest_filled_state_percent": {"Ti 3d": 84, "O 2p": 15, "the rest": 1}, "shares_of_the_lowest_empty_state_percent": {"Ti 3d": 95, "O 2p": 4, "the rest": 1}}, "ground_state": {"method": "r²SCAN+U", "program": "our DFT code", "energy_above_hull_meV_per_atom": 0, "magnetic_order": "antiferromagnetic"}, "notes_on_the_results": {"notes": ["The remaining notes are on the crystal's structure and ground state.", "The crystal's relaxation began in space group Cmcm with 16 atoms in the primitive cell, and didn't keep that symmetry.", "The electrons with a U may settle in several states, and this is the lowest that a search found in this cell."]}, "run_times": {"this_property": ["Our DFT code, r²SCAN+U single point with density of states (32 atoms, 72 k-points, 540-point k-mesh for the density of states, spin-polarised): 6.5 min on 16 vCPUs (AMD EPYC)."]}}